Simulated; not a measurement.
{"formula": "Na2MnV2Se6", "space_group": "C2/m", "property": "band gap", "method": {"name": "HSE06, without phonons or spin–orbit coupling", "program": "dft", "known_error": "In our tests HSE06 and r²SCAN disagreed on which magnets are half-metals, as on Co₂MnSi and Co₂FeSi, and we have no test of one spin's gap against measurement."}, "notes": ["HSE06 exaggerates a metal's splitting of the spins, and can make a half-metal of one that really has no such gap, or no moments.", "The calculation keeps the crystal's symmetry, so it could miss a gap that needs orbitals or charges to order, or atoms to pair.", "The remaining notes are on the crystal's structure and ground state.", "r²SCAN can give a metal moments that are too large, or that the real one lacks, and can choose the wrong order."], "caution": "The crystal's structure or ground state is in some doubt; see the notes after the results.", "values": {"band_gap_eV": 0.0, "gap_of_one_spin_eV": 2.01}, "structure": {"cell": {"a": 6.436, "b": 10.908, "c": 7.246, "beta": 105.65}, "sites": [["Na", "4g", 0, 0.1763, 0], ["Mn", "2c", 0, 0, 0.5], ["V", "4h", 0, 0.3487, 0.5], ["Se", "4i", 0.2662, 0, 0.2849], ["Se", "8j", 0.2202, 0.167, 0.6961]], "relaxed_in": "r²SCAN", "starting_structure": "a calculated one from the Alexandria database"}, "ground_state": {"method": "r²SCAN", "program": "dft", "energy_above_hull_meV_per_atom": 0, "band_gap_eV": 0.0, "magnetic_order": "ferromagnetic", "kind_of_order_is_decided_in_this_method": false}, "notes_on_the_results": {"notes": ["The bands touch, cross or nearly do, so any gap is under 0.05 eV.", "The band edges aren't followed once the gap has closed, so how far the bands overlap or have crossed is unknown.", "It is a half-metal in HSE06: the minority spin has a gap of 2.01 eV, with the Fermi level about 0.4 eV above the gap's lower edge.", "In r²SCAN it is a half-metal too.", "The remaining notes are on the crystal's structure and ground state.", "The magnetic order is undecided, since the lowest states are too close to rank with confidence.", "The ground state's bands, in r²SCAN, touch or overlap only slightly, and that functional can close a real gap."]}, "run_times": {"this_property": ["HSE06 single point with band energies, 2 runs (11 atoms, 63 k-points, bands at 7 k-points, spin-polarised): 1.8 to 3.1 min each on 16 vCPUs (Intel Xeon).", "PBEsol+U single point, 6 runs (11 atoms, 12 k-points, spin-polarised): 10 to 21 s each on 4 vCPUs (Intel Xeon), summing to 87 s.", "PBEsol+U search for the lowest filling of the orbitals (11 atoms, 12 k-points, spin-polarised, light settings): 2.1 min on 4 vCPUs (Intel Xeon).", "Together these used 93 vCPU-minutes."]}}